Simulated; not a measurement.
{"formula": "Ca4AlGe3", "space_group": "Pmm2", "property": "optical response and colour of a metal", "method": {"name": "r²SCAN", "program": "dft", "known_error": "In our tests on 21 metals, its reflectance near 633 nm missed the measured one by 4 percentage points in the median, but by 19 to 28 in copper, TiN and AuAl₂, and in an earlier test by 38 in VN."}, "notes": ["The spectrum is that of independent particles, without local fields or spin–orbit coupling. The free electrons' damping isn't calculated, but taken as 0.1 eV. The transitions between bands are smeared by 0.1 eV, and their lifetimes, which would smooth peaks and dips, are left out.", "A reflectance is a flat surface's at normal incidence, and the colour is that of its mirror reflection in daylight. They and ε are means over polarisations. The film is free-standing and has that mean ε, and the sunlight is AM1.5G. The sphere is far smaller than the wavelength, and a value for a range is a mean over photon energy.", "The lowest plasmon is taken as the first energy at which ε₁ rises through zero with an ε₂ under 2, or under 5 if that zero is sharp. The strongest peak of energy loss can lie far higher. Over 8 eV ε₁ often grazes zero, so the plasmon can be many eV wide, and another zero could have counted. Its energy hasn't been tested against measurement."], "values": {"unscreened_plasma_energy_of_free_electrons_eV": 2.44, "least_unscreened_plasma_energy_over_polarisations_eV": 0.84, "polarisation_of_plasmon_and_onset": "along b", "lowest_plasmon_eV": 13.2, "interband_onset_eV": null, "reflectance_percent": {"450 nm": 47, "550 nm": 39, "633 nm": 38, "650 nm": 38}, "permittivity_at_633_nm": {"ε1": 7.4, "ε2": 12}, "interband_ε2": {"0.5 eV": 6.3, "0.75 eV": 5.6, "1 eV": 8.5, "1.25 eV": 10, "1.5 eV": 12, "2 eV": 11, "3 eV": 13, "5 eV": 6.6}, "colour_CIELAB": {"L*": 69, "a*": -1, "b*": -7, "C*": 7}, "sunlight_absorbed_by_an_opaque_piece_percent": 58, "daylight_through_a_10_nm_film_percent": 33, "width_of_hyperbolic_range_eV": 0.49, "absorption_of_a_small_sphere_in_water_um2_per_um3": {"400 to 700 nm": 12, "700 to 1350 nm": 6.1}, "mean_interband_ε2_from_800_to_2500_nm": 8.4}, "structure": {"cell": {"a": 4.095, "b": 4.558, "c": 10.928}, "sites": [["Ca", "1a", 0, 0, 0], ["Ca", "1b", 0, 0.5, 0.4903], ["Ca", "1c", 0.5, 0, 0.2687], ["Ca", "1d", 0.5, 0.5, 0.772], ["Al", "1a", 0, 0, 0.6972], ["Ge", "1b", 0, 0.5, 0.2065], ["Ge", "1c", 0.5, 0, 0.5555], ["Ge", "1d", 0.5, 0.5, 0.0604]], "relaxed_in": "r²SCAN", "starting_structure": "a guess, made by putting other elements into a structure that a learned potential had relaxed, and scaling its cell"}, "ground_state": {"method": "r²SCAN", "program": "dft", "energy_above_hull_meV_per_atom": 15, "magnetic_order": "none"}, "notes_on_the_results": {"notes": ["The free electrons' plasma energy is 2.44 eV (2.2 along a, 3.5 along b and 0.8 along c). The plasmon is given for light polarised along b, where the crystal conducts best. That polarisation's ε₁ first rises through zero at 1.13 eV, but with an ε₂ of 5.8 that is too damped to count as a plasmon. The lowest zero that is sharp, or has little loss, is the plasmon at 13.20 eV.", "Up to 8 eV, the mean ε₂ of the transitions between bands has local peaks of 13 at 1.8 eV and 18 at 2.6 eV. For light polarised along b, the ε₂ of the transitions between bands is already over 1 at 0.3 eV, the lowest energy that is looked at, so no onset is given. A clear window, in which it stays under 1 just above the plasmon, is looked for only where the plasmon lies under 5 eV.", "At 633 nm, by axis, ε is 5.9 + 21i along a, 5.1 + 5.8i along b and 11 + 8.7i along c. Depending on the polarisation, it reflects 51% along a, 26% along b and 36% along c, a contrast of 25 points.", "Between 0.5 and 5 eV, a small sphere of it in water absorbs with its most prominent peak at 1.16 eV, where its cross-section for each volume is 6.8 μm² per μm³ and ε is 0.44 + 5.5i for the polarisation that absorbs most. By 5 eV that cross-section has risen further, to 77. The sphere's plasmon needs ε₁ near −3.5 and a small ε₂.", "From 0.3 eV, the lowest energy that is looked at, to 0.79 eV the crystal is hyperbolic: ε₁ is negative for one polarisation and positive for another, and in both larger in size than ε₂. The loss matters least at 0.35 eV, where ε is −17 + 15i along a, −79 + 30i along b and 18 + 4.1i along c. Its upper end is set by the negative ε₁, and just beyond it ε is −6.4 + 6.8i along b."]}, "run_times": {"this_property": ["r²SCAN single point with independent-particle optics (8 atoms, 288 k-points, 144-point k-mesh for the optics, 120 bands, k·p interpolation between the k-points): 70 s on 4 vCPUs (AMD EPYC)."]}}